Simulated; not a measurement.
{"formula": "CuInS2", "space_group": "P-4m2", "property": "Seebeck coefficient against doping and temperature", "of": {"carriers": "electrons"}, "method": {"name": "Boltzmann equation at a constant relaxation time, on HSE06's bands with spin–orbit coupling, as our own script fitted them to its levels and r²SCAN's", "program": "The DFT code and BoltzTraP2 26.3.1", "known_error": "In our tests on 16 doped crystals with gaps under 1 eV in r²SCAN, it missed 66 measured coefficients by 20 μV/K in the median, and nine in ten by under 70."}, "notes": ["BoltzTraP2 interpolated the bands from 202 k-points that symmetry leaves distinct, and misses further points near the edges by about 2 meV.", "Each mass is that of one parabolic band with as many electrons and the same conductivity or Seebeck coefficient.", "The values without an axis are for grains of all orientations side by side.", "While one sign of carrier conducts, the coefficient depends on how the relaxation time changes with energy, and not on its length. The second set of values has scattering in proportion to the density of states, which in doped crystals missed measurements by more, nearly always falling short, and sometimes had the wrong sign.", "The highest power factor is sought among the dopings of 10¹⁷ to 10²¹ per cm³ that give the coefficient the carriers' own sign, and leave the Fermi level within 0.5 eV of the gap.", "Doping only moves the Fermi level in the static crystal's bands, which is crude at 10²¹ per cm³. Phonon drag and polarons are left out, and whether the crystal can be so doped or so heated isn't calculated.", "The remaining notes are on the crystal's structure and ground state.", "r²SCAN puts Cu's and Ag's filled d levels too high, so such a compound's gap is typically 0.6 to 1.1 eV too narrow, and can close."], "caution": "Some of these results are doubtful; see the notes after them.", "structure": {"cell": {"a": 3.932, "c": 5.489}, "sites": [["Cu", "1a", 0, 0, 0], ["In", "1c", 0.5, 0.5, 0.5], ["S", "2g", 0, 0.5, 0.222]], "relaxed_in": "r²SCAN", "starting_structure": "a calculated one from the Open Quantum Materials Database"}, "values": {"net_doping_per_cm3": [1e+18, 1e+19, 1e+20, 1e+21], "seebeck_coefficient_microvolt_per_K": {"300 K": [-252, -94, -27, null], "600 K": [-344, -164, -53, null], "900 K": [-402, -215, -80, null]}, "seebeck_coefficient_with_scattering_by_density_of_states_microvolt_per_K": {"300 K": [-200, -56, -7, null], "600 K": [-285, -110, -15, null], "900 K": [-338, -153, -27, null]}, "seebeck_coefficient_by_axis_microvolt_per_K": {"a": {"300 K": [-252, -95, -27, null], "600 K": [-345, -164, -54, null], "900 K": [-403, -216, -81, null]}, "c": {"300 K": [-251, -94, -26, null], "600 K": [-343, -163, -52, null], "900 K": [-400, -213, -78, null]}}, "conductivity_over_relaxation_time_1e18_per_ohm_m_s": {"300 K": [0.18, 1.6, 11, null], "600 K": [0.16, 1.5, 11, null], "900 K": [0.15, 1.4, 11, null]}, "conductivity_over_relaxation_time_by_axis_1e18_per_ohm_m_s": {"a": {"300 K": [0.17, 1.6, 11, null], "600 K": [0.15, 1.5, 11, null], "900 K": [0.14, 1.4, 10, null]}, "c": {"300 K": [0.19, 1.7, 12, null], "600 K": [0.17, 1.6, 11, null], "900 K": [0.15, 1.5, 11, null]}}, "undoped_seebeck_coefficient_microvolt_per_K": {"600 K": -634, "900 K": -393}, "undoped_seebeck_coefficient_with_scattering_by_density_of_states_microvolt_per_K": {"600 K": -927, "900 K": -608}, "undoped_seebeck_coefficient_by_axis_microvolt_per_K": {"a": {"600 K": -615, "900 K": -376}, "c": {"600 K": -670, "900 K": -426}}, "undoped_conductivity_over_relaxation_time_1e18_per_ohm_m_s": {"600 K": 9.6e-05, "900 K": 0.0069}, "undoped_conductivity_over_relaxation_time_by_axis_1e18_per_ohm_m_s": {"a": {"600 K": 9.4e-05, "900 K": 0.0068}, "c": {"600 K": 0.0001, "900 K": 0.0071}}, "undoped_carriers_of_each_sign_per_cm3": {"600 K": 500000000000000.0, "900 K": 3.9e+16}, "fermi_level_above_the_conduction_band_bottom_eV": {"300 K": [0.0, 0.1, 0.4, null], "600 K": [-0.07, 0.08, 0.39, null], "900 K": [-0.17, 0.03, 0.37, null]}, "conductivity_mass_in_electron_masses": {"300 K": [0.16, 0.18, 0.25, null], "600 K": [0.18, 0.19, 0.26, null], "900 K": [0.19, 0.2, 0.26, null]}, "seebeck_mass_in_electron_masses": {"300 K": [0.15, 0.16, 0.19, null], "600 K": [0.16, 0.16, 0.19, null], "900 K": [0.16, 0.17, 0.2, null]}, "highest_power_factor_over_relaxation_time_1e10_W_per_m_K2_s": {"300 K": 1.5, "600 K": 4.1, "900 K": 7.5}, "doping_at_that_power_factor_per_cm3": {"300 K": 5e+18, "600 K": 2e+19, "900 K": 3e+19}, "seebeck_coefficient_at_that_power_factor_microvolt_per_K": {"300 K": -131, "600 K": -136, "900 K": -134}, "gap_of_these_bands_eV": 1.12}, "ground_state": {"method": "r²SCAN", "program": "dft", "energy_above_hull_meV_per_atom": 0, "magnetic_order": "none"}, "notes_on_the_results": {"notes": ["The bands are r²SCAN's, corrected by a fit to HSE06's own levels at 66 k-points. Near the edges the fit misses a point that is left out of it by about 8 meV, on average.", "The bands have a gap of 1.12 eV, against a gap of 0.29 eV in r²SCAN with spin–orbit coupling.", "Within 0.3 eV of their bottom, the conduction bands have minima at Γ (one valley).", "The undoped values hang on the gap, and the coefficient above all on the assumption that electrons and holes have the same relaxation time. At 600 and 900 K they hold only for a perfect crystal, since a real one's defects can outnumber so few carriers. At 600 K the coefficient can be tens of μV/K off, since the sums count no state over 18 kT from the Fermi level. At 300 K the gap is too wide for the sums to give them.", "A null Seebeck coefficient at one doping is where the Fermi level would lie over 0.5 eV beyond the gap, which wasn't calculated."]}, "run_times": {"this_property": ["r²SCAN+SOC single point with band energies, 6 runs (4 atoms, 216 k-points): from 13 s (bands at 8 k-points) to 34 s (bands at 85 k-points) on 4 vCPUs, summing to 2.0 min.", "Gaussian-process model of a hybrid's correction to the bands, 3 runs: 1 to 2 s each on 4 vCPUs (AMD EPYC), summing to 5 s.", "HSE06+SOC single point with band energies, 2 runs (4 atoms, 108 k-points, light settings): 2.5 min (bands at 20 k-points) and 4.9 min (bands at 26 k-points) on 16 vCPUs (AMD EPYC).", "BoltzTraP2, band interpolation and Boltzmann transport (4 atoms, 8 bands, 202 irreducible k-points): 17 s on 4 vCPUs (AMD EPYC).", "BoltzTraP2, band interpolation and search for valleys (4 atoms, 8 bands, 202 irreducible k-points): 18 s on 4 vCPUs (AMD EPYC).", "Together these used 2.2 vCPU-hours."]}}